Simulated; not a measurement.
{"formula": "CaMg4Au", "space_group": "Pmma", "property": "Bader charges", "method": {"name": "r²SCAN, with Bader's analysis of the density", "program": "our DFT code", "known_error": "In our tests on over 100 crystals, our DFT code's and VASP's mean charges of an element differed by 0.01 e in the median, and by about 0.3 e at most, in perchlorates, where our DFT code's match a calculation with all the electrons."}, "notes": ["Sites are numbered by element in the order of the structure's list, and are given only where an element's atoms differ by 0.05 e or more.", "A Bader charge is not an oxidation state: in a salt it's usually smaller, and in an alloy it also counts how the atoms share the space.", "Our own script averages the atoms' charges, and gives any maximum of the density on a bond between two like atoms of a non-metal or metalloid to those atoms.", "Electrons between the atoms, as in an electride, count as an atom's unless the density has a maximum there.", "The values leave out spin–orbit coupling."], "structure": {"cell": {"a": 8.827, "b": 4.288, "c": 7.635}, "sites": [["Ca", "2e", 0.25, 0, 0.4021], ["Mg", "2a", 0, 0, 0], ["Mg", "2f", 0.25, 0.5, 0.0477], ["Mg", "4j", 0.0636, 0.5, 0.6984], ["Au", "2e", 0.25, 0, 0.7986]], "relaxed_in": "r²SCAN", "starting_structure": "a calculated one from the Alexandria database"}, "values": {"mean_charges_e": {"Ca": 1.3, "Mg": 0.71, "Au": -4.14}, "charges_of_unlike_sites_e": {"Mg1": 1.2, "Mg2": 0.4, "Mg3": 0.62}, "mean_basin_volumes_Å3": {"Ca": 17.4, "Mg": 17.6, "Au": 56.9}}, "ground_state": {"method": "r²SCAN", "program": "our DFT code", "energy_above_hull_meV_per_atom": 14, "magnetic_order": "none"}, "run_times": {"this_property": ["Our DFT code, r²SCAN single point with Bader charges (12 atoms, 320 k-points): 12 s on 16 vCPUs (AMD EPYC)."]}}